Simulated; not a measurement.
{"material": "amorphous Ta₆₄Si₂₃Hf₁₃ oxide", "nominal_atomic_percent": {"Hf": 3.92, "O": 69.88, "Si": 6.93, "Ta": 19.28}, "how_its_cells_were_made": "The learned potential PET-MAD-S 1.6 cooled 6 melts of about 102 atoms (starting temperature 4300 to 4400 K) at 94 to 97 K/ps, with its pressure corrected to DFT's, to 45% of their starting temperature, and then to 300 K in a few ps. VASP, in r²SCAN+rVV10 without spin, then relaxed each glass's atoms and volume at 0 K. Springs kept the hot anions from pairing. So fast a quench leaves more disorder than a real glass has, and the composition may really crystallise or unmix.", "cell": "Number 4 of 6. One cell's values scatter about the glass's.", "atoms_in_the_cell": {"Hf": 4, "O": 67, "Si": 7, "Ta": 18}, "structure": {"method": "A learned potential's quench, last relaxed in r²SCAN+rVV10 by our DFT code.", "cubic_cell_side_angstrom": 11.098, "positions_angstrom": {"Hf": [[7.91, 1.88, 9.38], [6.72, 1.76, 1.56], [10.36, 3.31, 3.6], [2.84, 8.8, 5.47]], "O": [[0.45, 0.36, 6.79], [8.45, 8.68, 7.79], [8.27, 5.17, 7.19], [3.94, 1.02, 8.7], [3.89, 4.78, 1.21], [7.76, 0.09, 1.21], [3.79, 7.94, 7.02], [4.33, 3.98, 7.28], [9.44, 4.9, 10.14], [9.21, 10.27, 3.95], [10.25, 6.83, 8.24], [0.93, 8.64, 6.54], [2.02, 1.65, 2.83], [8.81, 10.85, 6.44], [7.08, 0.19, 8.58], [4.2, 1.33, 4.47], [1.72, 7.07, 8.58], [3.01, 10.52, 6.61], [6.2, 0.03, 5.95], [1.66, 7.11, 4.88], [6.09, 1.62, 10.6], [6.26, 8.2, 0.07], [10.38, 6.11, 5.84], [9.99, 1.96, 5.09], [6.78, 3.51, 8.68], [7.1, 0.82, 3.47], [3.12, 5.02, 9.3], [8.37, 8.58, 1.61], [3.19, 2.0, 0.1], [6.53, 5.73, 5.48], [9.82, 4.37, 1.91], [10.33, 1.72, 2.46], [4.91, 0.75, 1.63], [0.49, 4.63, 7.89], [2.27, 10.61, 1.6], [0.53, 10.81, 3.97], [8.17, 7.37, 4.39], [0.65, 1.42, 0.21], [10.6, 9.2, 9.36], [5.74, 6.27, 7.92], [4.47, 10.02, 10.61], [2.34, 2.37, 6.77], [9.34, 2.89, 8.28], [10.74, 10.31, 0.95], [1.68, 2.71, 9.2], [6.66, 3.94, 1.26], [4.03, 7.48, 9.92], [5.85, 2.91, 3.23], [4.28, 7.52, 4.55], [8.35, 2.56, 0.16], [9.55, 0.65, 9.63], [3.94, 4.67, 3.98], [6.49, 3.0, 5.95], [1.46, 3.91, 0.55], [1.54, 11.0, 9.29], [8.65, 7.74, 10.17], [7.78, 6.17, 0.84], [0.93, 4.05, 4.37], [6.0, 6.24, 2.86], [6.35, 9.16, 3.45], [8.76, 4.33, 4.27], [2.22, 5.37, 6.42], [6.27, 8.39, 6.25], [5.76, 8.85, 8.6], [3.38, 9.96, 3.94], [2.05, 6.44, 0.07], [1.84, 5.72, 2.52]], "Si": [[5.31, 7.74, 7.44], [9.5, 8.14, 8.88], [2.29, 5.2, 1.06], [5.12, 8.63, 10.12], [1.7, 2.54, 10.82], [7.77, 7.71, 0.4], [2.73, 6.54, 9.7]], "Ta": [[8.56, 5.82, 5.32], [10.34, 0.2, 5.35], [8.52, 4.45, 0.66], [10.98, 10.83, 10.23], [9.77, 4.66, 8.32], [5.97, 1.57, 4.85], [4.42, 0.8, 10.45], [6.13, 4.47, 7.23], [2.45, 3.97, 7.8], [7.89, 10.05, 2.72], [0.79, 6.86, 6.91], [2.23, 5.37, 4.34], [7.28, 10.11, 7.19], [5.23, 4.59, 2.52], [0.58, 0.41, 2.17], [2.19, 0.65, 7.63], [3.43, 0.37, 2.85], [6.11, 7.49, 4.36]]}}, "density": {"method": "The volume that VASP's r²SCAN+rVV10 gave after the learned potential's quench.", "known_error": "It was 4% from the measured density (root mean square) in 45 oxide glasses and dense films.", "g_per_cm3": 6.37}, "thermal_conductivity": {"method": "Calculated by the harmonic theory of Allen and Feldman, in r²SCAN+rVV10 without spin, by our plane-wave PAW DFT code. That relaxed the cell's atoms again at its volume, to 0.003 eV/Å, and found its force constants by perturbation theory, at 500 eV and Γ. They were interpolated to 4×4×4 wavevectors, with the long-ranged forces of the Born charges. A mode's diffusivity sums its couplings to the others by the heat flux, and we gave that sum's delta function a Gaussian's standard deviation of 1.2 meV, which is four spacings of the lower half of the modes. The modes have Bose–Einstein statistics, and the structure is frozen at every temperature. Anharmonicity, the long free paths of sound waves, any electrons' heat and a film's interfaces are left out.", "known_error": "It usually reads low, and it failed its check on films. For about 55 bulk oxide glasses at room temperature, it gave a median 0.8 of the measured value, and 0.65 to 1.1 for eight in ten. About a quarter of those were measured as diffusivities, which we multiplied by our own heat capacities. For 19 oxide and nitride films the median was 0.8 too, but that range was 0.5 to 1.6, and it predicted the changes between one laboratory's films no better than assuming none. In–Zn and In–Ga–Zn oxides read 0.45 to 0.75, and no oxide of Hf or Zr could be checked. Other temperatures are nearly unchecked, and the cold values can be much lower still, as Si₃N₄'s was at 100 K.", "at_300_k_w_per_m_k": 0.643, "along_x_y_and_z_at_300_k_w_per_m_k": [0.646, 0.617, 0.666], "by_temperature_w_per_m_k": {"100 K": 0.356, "150 K": 0.467, "200 K": 0.544, "250 K": 0.601, "300 K": 0.643, "400 K": 0.7, "500 K": 0.735, "600 K": 0.757}}, "dielectric_response": {"method": "Perturbation theory in r²SCAN+rVV10 by our DFT code, on a shifted 2×2×2 mesh, with the ions' part from the harmonic modes at Γ. One soft mode can dominate that part in a cell.", "known_error": "These weren't themselves checked against measurements. In 356 oxide cells both constants were a median 2% above those of a method in VASP, whose static constant erred by about 25% against measured oxides. That one was 1.6 to 1.8 times too high for five of nine films with much La or Zr, and only 0.4 to 0.6 of the four highest measured constants, those of Nb₂O₅, SrTa₂O₆, LaLuO₃ and a bismuth borate.", "electronic_dielectric_constant": 3.62, "static_dielectric_constant": 11.8, "mean_born_charges_e": {"Hf": 5.31, "O": -2.25, "Si": 3.81, "Ta": 5.71}}, "run_times": ["r²SCAN+rVV10 relaxation, perturbation theory with a field and Allen–Feldman sums in our DFT code (96 atoms): 470 s on 16 vCPUs (AMD EPYC)."]}